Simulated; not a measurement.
{"formula": "CsMgAlH6", "space_group": "Imma", "property": "relaxed structure and formation energy", "method": {"name": "r²SCAN", "program": "dft", "known_error": "On compounds other than oxides and halides in our tests, it missed measured formation enthalpies by 0.06 eV per atom and volumes by 1.6% on average. Its competing phases and elements may have used any of our builds. Put on one zero, their energies agreed within 0.13 meV per atom in nine of ten, but about one magnetic run in fifty ended in another state."}, "notes": ["A learned potential took the relaxation's first steps, and DFT finished it. No distortion of lower symmetry was looked for, except any that an order of spins or orbitals brings, so the crystal may be unstable against one.", "The hull is built from a list of measured and predicted phases of these elements, in the same method. Most of those were relaxed by a learned potential and then loosely by DFT, which in a few left the potential's cell as it was.", "The formation energy leaves out zero-point energy, which matters with so much hydrogen.", "A label such as H1 counts that element's sites, in the structure's order.", "The formation energy is relative to bcc Cs, hcp Mg, fcc Al and H₂ molecules.", "Our list of phases has no other structure of this formula, so none was compared.", "The gap in r²SCAN is typically 20 to 30% too narrow, by our tests."], "structure": {"cell": {"a": 6.769, "b": 6.963, "c": 9.686}, "sites": [["Cs", "4e", 0, 0.25, 0.6161], ["Mg", "4a", 0, 0, 0], ["Al", "4c", 0.25, 0.25, 0.25], ["H", "4e", 0, 0.25, 0.3013], ["H", "4e", 0, 0.25, 0.9212], ["H", "16j", 0.209, 0.074, 0.1289]], "relaxed_in": "r²SCAN", "before_relaxation": {"source": "a guess, made by putting other elements into another crystal's structure, and relaxing or resizing it with learned potentials", "space_group": "Imma", "cell": {"a": 6.803, "b": 6.967, "c": 9.751}, "sites": [["Cs", "4e", 0, 0.25, 0.6219], ["Mg", "4a", 0, 0, 0], ["Al", "4c", 0.25, 0.25, 0.25], ["H", "4e", 0, 0.25, 0.2966], ["H", "4e", 0, 0.25, 0.9227], ["H", "16j", 0.2077, 0.0742, 0.1299]]}}, "values": {"formation_energy_eV_per_atom": -0.295, "energy_above_hull_meV_per_atom": 0, "cohesive_energy_eV_per_atom": 2.52, "band_gap_eV": 4.14, "gap_is_direct": false, "least_direct_gap_eV": 4.34, "density_g_per_cm3": 2.77, "volume_Å3_per_atom": 12.68, "magnetic_order": "none", "dimensions_of_bonding": 3, "is_polar": false, "nearest_neighbours_Å": {"Al–H": 1.72, "Mg–H": 1.9, "Cs–H": 2.96}, "neighbours": {"Cs": "12 H at 2.96 to 3.40 Å", "Mg": "6 H (2 at 1.90 and 4 at 1.96 Å) [MgH₆ octahedron]", "Al": "6 H (4 at 1.72 and 2 at 1.76 Å) [AlH₆ octahedron]", "H1": "2 Al at 1.76 Å (147° apart) and 1 Cs at 3.05 Å", "H2": "2 Mg at 1.90 Å (133° apart) and 3 Cs (1 at 2.96 and 2 at 3.40 Å)", "H3": "1 Al at 1.72 Å, 1 Mg at 1.96 Å and 2 Cs at 3.00 and 3.32 Å"}, "shortest_distances_of_other_pairs_Å": {"Al–Al": 3.38, "Mg–Al": 3.43, "Mg–Mg": 3.48, "Cs–Al": 3.93, "Cs–Mg": 3.97}, "lowest_mixture_of_other_formulas": [{"formula": "CsAlH4", "space_group": "Pnma", "share_of_atoms": 0.667, "formation_energy_eV_per_atom": -0.296, "structure_is_by_analogy": true}, {"formula": "MgH2", "space_group": "P4_2/mnm", "share_of_atoms": 0.333, "formation_energy_eV_per_atom": -0.265, "structure_is_from": "the Materials Project"}], "energy_above_that_mixture_meV_per_atom": -9}, "notes_on_the_results": {"notes": ["Through its 6 H, Mg shares corners with 2 Mg (Mg–H–Mg 133°) and 4 Al. Through its 6 H, Al shares corners with 4 Mg and 2 Al (Al–H–Al 147°). That count leaves out Cs.", "The relaxed crystal is itself among the listed phases, one built by analogy with a form of CsMgAlF₆.", "No moments survive from a start with parallel spins.", "The band gap is indirect, from Γ to the zone-boundary point k = (0, 0.5, 0.5). The least direct gap lies at Γ. Here k is in the reciprocal axes of the conventional cell."]}, "run_times": {"relaxation_and_ground_state": ["The learned potential PET-MAD, first guess at the structure, which DFT may not use (18 atoms): 10 s on 4 vCPUs (AMD EPYC).", "r²SCAN single point, 2 runs (18 atoms): 10 s (192 k-points) and 11 s (48 k-points, spin-polarised) on 4 vCPUs (Intel Xeon).", "r²SCAN relaxation (18 atoms, 48 k-points, 5 steps): 12 s on 4 vCPUs (Intel Xeon).", "r²SCAN single point with band energies (18 atoms, 48 k-points, bands at 52 k-points): 3 s on 16 vCPUs (AMD EPYC).", "r²SCAN single point with band energies (18 atoms, 48 k-points, bands at 26 k-points): 7 s on 4 vCPUs (Intel Xeon).", "Together these used 4.1 vCPU-minutes."]}}